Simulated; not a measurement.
{"formula": "LiMn2F6", "space_group": "C2", "property": "relaxed structure and formation energy", "method": {"name": "r²SCAN+U (U = 1.7 eV on Mn)", "program": "dft", "known_error": "On oxides and halides with a U in our tests, it missed measured formation enthalpies by 0.03 eV per atom and volumes by 1% on average. Its competing phases and elements may have used any of our builds. Put on one zero, their energies agreed within 0.13 meV per atom in nine of ten, but about one magnetic run in fifty ended in another state."}, "notes": ["The hull is built from a list of measured and predicted phases of these elements, in the same method. Most of those were relaxed by a learned potential and then loosely by DFT, which in a few left the potential's cell as it was.", "The energies of the metals with a U, and of O₂, F₂ and Cl₂, each have a shift that is fitted to measured formation enthalpies.", "In our tests on fluorides of Cr and Co, the method favoured the metal's higher valence by about 0.2 eV per metal atom, which bears on the energy above the hull.", "A label such as Mn1 counts that element's sites, in the structure's order.", "The formation energy is relative to bcc Li, Mn's fitted energy and F₂'s fitted energy.", "In our tests on five chlorides and bromides, the gap in r²SCAN with a U was up to 1.5 eV too narrow. We have tested no fluoride, whose gap may be several eV too narrow.", "r²SCAN+U can choose the wrong magnetic order, or give one to a crystal that really has none."], "caution": "Some of these results are doubtful; see the notes after them.", "values": {"formation_energy_eV_per_atom": -2.875, "energy_above_hull_meV_per_atom": 73, "band_gap_eV": 1.04, "gap_is_direct": false, "least_direct_gap_eV": 1.23, "density_g_per_cm3": 3.54, "volume_Å3_per_atom": 12.01, "magnetic_order": "ferromagnetic", "kind_of_order_is_decided_in_this_method": false, "net_moment_μB_per_formula_unit": 9.0, "dimensions_of_bonding": 3, "is_polar": true, "nearest_neighbours_Å": {"Mn–F": 1.87, "Li–F": 1.94}, "neighbours": {"Li": "6 F (2 at 1.94, 2 at 2.21 and 2 at 2.38 Å, the nearest two 94° apart) [LiF₆ octahedron, uneven bonds, angles 81 to 97°]", "Mn1": "6 F (2 at 2.04, 2 at 2.13 and 2 at 2.18 Å) [MnF₆ octahedron, angles 74 to 100°]", "Mn2": "6 F (2 at 1.87, 2 at 1.88 and 2 at 2.12 Å) [MnF₆ octahedron, uneven bonds, angles 84 to 97°]", "F1": "2 Mn at 1.88 and 2.13 Å (100° apart) and 1 Li at 2.38 Å", "F2": "2 Mn at 1.87 and 2.18 Å and 1 Li at 2.21 Å", "F3": "1 Li at 1.94 Å and 2 Mn at 2.04 and 2.12 Å"}, "shortest_distances_of_other_pairs_Å": {"Mn–Mn": 3.07, "Li–Mn": 3.51}, "lowest_mixture_of_other_formulas": [{"formula": "LiMnF4", "space_group": "P2_1/c", "share_of_atoms": 0.667, "formation_energy_eV_per_atom": -2.945, "structure_is_by_analogy": true}, {"formula": "MnF2", "space_group": "P4_2/mnm", "share_of_atoms": 0.333, "formation_energy_eV_per_atom": -2.953, "structure_is_from": "the Materials Project"}], "energy_above_that_mixture_meV_per_atom": 73}, "structure": {"cell": {"a": 5.553, "b": 8.82, "c": 4.418, "beta": 92.01}, "sites": [["Li", "2a", 0, 0, 0], ["Mn", "2b", 0, 0.3087, 0.5], ["Mn", "2b", 0, 0.657, 0.5], ["F", "4c", 0.137, 0.5018, 0.2725], ["F", "4c", 0.1455, 0.8091, 0.2731], ["F", "4c", 0.1694, 0.1504, 0.2458]], "relaxed_in": "r²SCAN+U (U = 1.7 eV on Mn)", "before_relaxation": {"source": "a calculated one from the Materials Project", "space_group": "C2", "cell": {"a": 5.616, "b": 9.004, "c": 4.513, "beta": 91.45}, "sites": [["Li", "2a", 0, 0, 0], ["Mn", "2b", 0, 0.3163, 0.5], ["Mn", "2b", 0, 0.6635, 0.5], ["F", "4c", 0.1371, 0.5087, 0.2764], ["F", "4c", 0.1472, 0.8153, 0.2695], ["F", "4c", 0.1718, 0.1591, 0.2517]]}}, "notes_on_the_results": {"notes": ["DFT reaches this structure both by itself and after a learned potential has taken the relaxation's first steps. No distortion of lower symmetry was looked for, except any that an order of spins or orbitals brings, so the crystal may be unstable against one.", "Through its 6 F, Li shares corners with 12 Mn. Through its 6 F, each Mn shares edges with 3 Mn, and corners with 6 Li.", "Another structure of this formula, one from the Materials Project in space group P321, lies 65 meV per atom below the crystal. That structure has a formation energy of −2.940 eV per atom and 11.3 Å³ per atom, and is listed with 27 atoms in its primitive cell. On its own mesh of k-points, that structure's gap is 0.3 eV in r²SCAN+U (a full calculation may find another magnetic order, and a gap that differs by about 1 eV).", "The magnetic order is undecided, since the lowest states are too close to rank with confidence.", "The gap depends on the order: in r²SCAN+U and on the same k-points, another state, with opposed spins and no net moment, has a gap that is 0.18 eV wider.", "Occupations of the d shells' natural orbitals, out of 1 for each spin, with U = 1.7 eV on Mn: Mn1, majority 1.00 × 3, 0.99, 0.98 and minority 0.08, 0.07, 0.03, 0.02 × 2; Mn2, majority 1.00 × 2, 0.99 × 2, 0.37 and minority 0.21, 0.13, 0.08, 0.06 × 2.", "The electrons with a U may settle in several states, and this is the lowest that a search found in this cell.", "The band gap is indirect, from a point near k = (0.27, 0, −0.37) to the zone-boundary point k = (0, 1, 0.5). Both edges of the gap belong to the majority spin. The least direct gap within one spin lies at the zone-boundary point k = (0.5, 0.5, −0.5). Here k is in the reciprocal axes of the conventional cell."]}, "run_times": {"relaxation_and_ground_state": ["The learned potential PET-OMat, first guess at the structure, which DFT may not use (9 atoms): 8 s on 4 vCPUs (AMD EPYC).", "r²SCAN+U single point, 18 runs (spin-polarised): from 12 s (9 atoms, 60 k-points, light settings) to 26 s (18 atoms, 48 k-points, light settings) on 4 vCPUs (Intel Xeon), summing to 5.8 min.", "r²SCAN+U single point, 7 runs (spin-polarised): from 9 s (18 atoms, 48 k-points, light settings) to 21 s (18 atoms, 180 k-points) on 16 vCPUs (Intel Xeon), summing to 1.7 min.", "r²SCAN+U search for the lowest filling of the orbitals, 3 runs (9 atoms, 24 k-points, spin-polarised, light settings): 12 to 28 s each on 4 vCPUs (Intel Xeon), summing to 67 s.", "r²SCAN+U relaxation, 2 runs (9 atoms, 80 k-points, spin-polarised): 17 s (10 steps) and 22 s (8 steps) on 16 vCPUs (Intel Xeon).", "r²SCAN+U single point with band energies, 2 runs (9 atoms, 360 k-points, spin-polarised): 13 s (bands at 48 k-points) and 26 s (bands at 150 k-points) on 16 vCPUs (Intel Xeon).", "Together these used 76 vCPU-minutes."]}}